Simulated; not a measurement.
{"formula": "CaSc3Cu8", "space_group": "P3m1", "property": "orbital make-up of the electronic states", "method": {"name": "r²SCAN, with Löwdin's projections of the states", "program": "our DFT code", "known_error": "In our tests on 61 crystals, our DFT code and VASP agreed within 0.05 eV on a centre and 1 point on a share nine times in ten, but another choice of orbitals often changes a share by 10 to 60% of itself, and typically moves a centre by 0.1 eV, or by 0.3 for an early metal's d and 0.7 for a metal's p."}, "notes": ["Our DFT code projects the states on free atoms' orbitals, made orthogonal by Löwdin's method, and our own script averages over energy, so counts and shares are approximate.", "A shell's centre is the mean energy of the middle 80% of its filled states, over all its element's atoms, and its marks are the means around their 10% and 90% points. Its count includes its share of the bonds, so a formally empty shell has one too.", "Energies are from the Fermi level, and states are counted down to −12 eV, or −17 for Sc 3d. A shell may have gaps between its marks, so its centre is a mean and needn't be a level. Weight in a distant band can pull a mark far out, and the centre too.", "Densities of states are of both spins, and are converged to about 5%, except beside narrow peaks and in dips. Those at the Fermi level are averaged over about 0.1 eV, so beside a steep edge they take in its tail.", "The rest of the states lies in shells that aren't named, such as most elements' outer s, or in no orbital, as between the atoms. Most metals' empty p shells aren't projected on, so their neighbours' counts and shares take in part of that weight.", "The empty d shell of Ca is projected on for the shares, and not for the counts.", "The d shells of Ca and Sc are wide enough to take in part of the neighbours' states, so their weight in the filled states and at the Fermi level can be too high."], "values": {"filled_shells": {"Sc 3d": {"electrons_per_atom": 1.9, "centre_eV": -1.93, "lower_mark_eV": -4.6, "upper_mark_eV": -0.2}, "Cu 3d": {"electrons_per_atom": 9.7, "centre_eV": -3.22, "lower_mark_eV": -4.2, "upper_mark_eV": -2.2}}, "states_at_the_fermi_level_per_eV_per_atom": 0.65, "mean_states_per_eV_per_atom_in_ranges_from_the_fermi_level": {"−1.5 to 0 eV": 0.5, "−0.3 to 0 eV": 0.66, "0 to 0.3 eV": 0.68, "0 to 1.5 eV": 0.92}, "shares_at_the_fermi_level_percent": {"Sc 3d": 42, "Cu 3d": 14, "Ca 3d": 6, "the rest": 38}, "states_at_the_fermi_level_per_eV_per_atom_of_its_element": {"Ca 3d": 0.51, "Sc 3d": 1.1, "Cu 3d": 0.13}}, "structure": {"cell": {"a": 5.064, "c": 8.243}, "sites": [["Ca", "1a", 0, 0, 0], ["Sc", "1a", 0, 0, 0.3907], ["Sc", "1b", "1/3", "2/3", 0.4949], ["Sc", "1b", "1/3", "2/3", 0.8713], ["Cu", "1c", "2/3", "1/3", 0.4359], ["Cu", "1c", "2/3", "1/3", 0.9384], ["Cu", "3d", 0.4988, 0.5012, 0.1937], ["Cu", "3d", 0.8328, 0.1672, 0.683]], "relaxed_in": "r²SCAN", "starting_structure": "a calculated one from the Alexandria database"}, "ground_state": {"method": "r²SCAN", "program": "our DFT code", "energy_above_hull_meV_per_atom": 44, "magnetic_order": "none"}, "notes_on_the_results": {"notes": ["Within 1.5 eV of the Fermi level the density of states, per eV and atom and averaged over about 0.1 eV, is highest (1.45) at +1.40 eV. Within 1.5 eV of the Fermi level it is lowest (0.37) at −1.05 eV."]}, "run_times": {"this_property": ["Our DFT code, r²SCAN single point with density of states, 2 runs (12 atoms, 320 k-points, 1,800-point k-mesh for the density of states): 33 to 41 s each on 16 vCPUs (AMD EPYC).", "Of these, the runs added for the analysis of the shells (methods run: r²SCAN) used 11 vCPU-minutes.", "Of these, the runs added for the analysis of the Fermi level (methods run: r²SCAN) used 8.8 vCPU-minutes.", "A calculation may also rest on runs that weren't added for it."]}}